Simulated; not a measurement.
{"formula": "C11H11N5O5", "space_group": "P-1", "property": "spin–orbit splittings at the band edges", "method": {"name": "r²SCAN with spin–orbit coupling", "program": "dft", "known_error": "In our tests on 11 semiconductors with no atom heavier than tellurium, r²SCAN's split-off energies were typically 5% under the measured ones (in Carrier and Wei, arXiv:cond-mat/0403409), while its gaps are usually too narrow, and its spin splittings have had only one test against measurement (Sakano et al., arXiv:1205.3005)."}, "notes": ["The bands, and so the gap, were made self-consistent with spin–orbit coupling, with no atom moved.", "The crystal has an inversion, which with time reversal keeps every level twofold, so no band's spins are split.", "Coordinates of k are in the reciprocal axes of the conventional cell."], "caution": "The crystal's structure or ground state is in some doubt; see the notes after the results.", "structure": {"cell": {"a": 7.151, "b": 9.442, "c": 10.103, "alpha": 102.59, "beta": 107.26, "gamma": 109.25}, "sites": [["C", "2i", 0.004, 0.1505, 0.3131], ["C", "2i", 0.1003, 0.4252, 0.1121], ["C", "2i", 0.116, 0.1596, 0.4565], ["C", "2i", 0.1577, 0.3484, 0.0084], ["C", "2i", 0.2, 0.0399, 0.221], ["C", "2i", 0.2496, 0.5004, 0.2578], ["C", "2i", 0.2727, 0.1003, 0.4789], ["C", "2i", 0.3588, 0.343, 0.0519], ["C", "2i", 0.4209, 0.2592, 0.9409], ["C", "2i", 0.4502, 0.4961, 0.3044], ["C", "2i", 0.4968, 0.5847, 0.8], ["H", "2i", 0.0575, 0.5743, 0.9182], ["H", "2i", 0.0476, 0.2928, 0.8931], ["H", "2i", 0.0797, 0.2086, 0.5477], ["H", "2i", 0.1512, 0.9658, 0.0055], ["H", "2i", 0.1997, 0.7586, 0.6348], ["H", "2i", 0.2355, 0.806, 0.8194], ["H", "2i", 0.3394, 0.1672, 0.7268], ["H", "2i", 0.3453, 0.9248, 0.1193], ["H", "2i", 0.34, 0.5874, 0.7676], ["H", "2i", 0.4228, 0.9936, 0.3712], ["H", "2i", 0.4368, 0.4423, 0.5815], ["O", "2i", 0.0274, 0.6081, 0.3199], ["O", "2i", 0.2905, 0.2198, 0.804], ["O", "2i", 0.3133, 0.6391, 0.4971], ["O", "2i", 0.3883, 0.0987, 0.6016], ["O", "2i", 0.4182, 0.7682, 0.0219], ["N", "2i", 0.047, 0.0924, 0.1964], ["N", "2i", 0.1537, 0.7984, 0.7156], ["N", "2i", 0.1925, 0.588, 0.3652], ["N", "2i", 0.2552, 0.9888, 0.1108], ["N", "2i", 0.3067, 0.0374, 0.3559]], "relaxed_in": "r²SCAN+rVV10", "starting_structure": "a measured one from the Crystallography Open Database"}, "values": {"r²SCAN_gap_without_the_coupling_eV": 1.31, "r²SCAN_gap_with_the_coupling_eV": 1.31, "valence_top_at": "zone-boundary point k = (0.5, 0, 0)", "conduction_bottom_at": "near k = (0.21, 0, 0.08)", "valence_spin_splitting_meV": 0, "valence_spin_splitting_coefficient_α_eV_Å": 0, "conduction_spin_splitting_meV": 0, "conduction_spin_splitting_coefficient_α_eV_Å": 0}, "ground_state": {"method": "r²SCAN+rVV10", "program": "dft", "energy_above_hull_meV_per_atom": 237, "magnetic_order": "none"}, "notes_on_the_results": {"notes": ["Without the coupling, neither edge is a threefold level that lies clear of the other bands, so no split-off energy is given.", "The remaining notes are on the crystal's structure and ground state.", "Its volume ends 8% smaller than in the measured structure from which it began. The calculation leaves out thermal and zero-point expansion.", "In our tests on crystals of molecules, so narrow a gap in r²SCAN+rVV10 was typically 25 to 40% narrower than HSE06's, which may itself be too narrow."]}, "run_times": {"this_property": ["r²SCAN single point, 2 runs (64 atoms): 8 s (24 k-points) and 33 s (72 k-points) on 16 vCPUs (Intel Xeon).", "r²SCAN single point with band energies, 3 runs (64 atoms, 24 k-points): from 18 s (bands at 86 k-points) to 35 s (bands at 66 k-points) on 16 vCPUs, summing to 83 s.", "r²SCAN+SOC single point with band energies (64 atoms, 24 k-points, with a search for the band edges over many further k-points): 50 s on 16 vCPUs (Intel Xeon).", "Together these used 46 vCPU-minutes."]}}